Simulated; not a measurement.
{"formula": "HfPd7Ga2", "space_group": "I4/mmm", "property": "optical response and colour of a metal", "method": {"name": "r²SCAN", "program": "dft", "known_error": "In our tests on 21 metals, its reflectance near 633 nm missed the measured one by 4 percentage points in the median, but by 19 to 28 in copper, TiN and AuAl₂, and in an earlier test by 38 in VN."}, "notes": ["The spectrum is that of independent particles, without local fields or spin–orbit coupling. The free electrons' damping isn't calculated, but taken as 0.1 eV. The transitions between bands are smeared by 0.1 eV, and their lifetimes, which would smooth peaks and dips, are left out.", "A reflectance is a flat surface's at normal incidence, and the colour is that of its mirror reflection in daylight. They and ε are means over polarisations. The film is free-standing and has that mean ε, and the sunlight is AM1.5G. The sphere is far smaller than the wavelength, and a value for a range is a mean over photon energy.", "The lowest plasmon is taken as the first energy at which ε₁ rises through zero with an ε₂ under 2, or under 5 if that zero is sharp."], "values": {"unscreened_plasma_energy_of_free_electrons_eV": 3.32, "least_unscreened_plasma_energy_over_polarisations_eV": 2.4, "polarisation_of_plasmon_and_onset": "across c", "lowest_plasmon_eV": null, "interband_onset_eV": null, "reflectance_percent": {"450 nm": 59, "550 nm": 60, "633 nm": 59, "650 nm": 59}, "permittivity_at_633_nm": {"ε1": 3.1, "ε2": 31}, "interband_ε2": {"0.5 eV": 26, "0.75 eV": 24, "1 eV": 32, "1.25 eV": 24, "1.5 eV": 37, "2 eV": 30, "3 eV": 14, "5 eV": 7.5}, "colour_CIELAB": {"L*": 82, "a*": -2, "b*": 1, "C*": 2}, "sunlight_absorbed_by_an_opaque_piece_percent": 42, "daylight_through_a_10_nm_film_percent": 15, "width_of_hyperbolic_range_eV": 0.0, "absorption_of_a_small_sphere_in_water_um2_per_um3": {"400 to 700 nm": 13, "700 to 1350 nm": 3.3}, "mean_interband_ε2_from_800_to_2500_nm": 28}, "structure": {"cell": {"a": 4.035, "c": 19.756}, "sites": [["Hf", "2a", 0, 0, 0], ["Pd", "2b", 0, 0, 0.5], ["Pd", "4d", 0, 0.5, 0.25], ["Pd", "8g", 0, 0.5, 0.0983], ["Ga", "4e", 0, 0, 0.3251]], "relaxed_in": "r²SCAN", "starting_structure": "a calculated one from the Alexandria database"}, "ground_state": {"method": "r²SCAN", "program": "dft", "energy_above_hull_meV_per_atom": 52, "magnetic_order": "none"}, "notes_on_the_results": {"notes": ["The free electrons' plasma energy is 3.32 eV (3.7 across c and 2.4 along c). The plasmon is given for light polarised across c, where the crystal conducts best. That polarisation's ε₁ first rises through zero at 0.65 eV, but with an ε₂ of 24 that is too damped to count as a plasmon. That polarisation has no plasmon up to 24 eV.", "Up to 8 eV, the mean ε₂ of the transitions between bands has local peaks of 33 at 1.0 eV and 39 at 1.6 eV. For light polarised across c, the ε₂ of the transitions between bands is already over 1 at 0.3 eV, the lowest energy that is looked at, so no onset is given.", "The absorption of a small sphere of it in water has no strong, clear peak between 0.5 and 5 eV, but rises to 71 μm² per μm³ by 5 eV. The sphere's plasmon needs ε₁ near −3.5 and a small ε₂.", "From 0.3 eV, the lowest energy that is looked at, to 0.65 eV, ε₁ is negative for one polarisation and positive for another. But to count as hyperbolic it has to be larger in size than ε₂ in both, and no such range is 0.05 eV wide. Within that stretch it comes nearest at 0.48 eV, where ε is −22 + 34i across c and 26 + 40i along c."]}, "run_times": {"this_property": ["r²SCAN single point with independent-particle optics (10 atoms, 512 k-points, 179 bands, k·p interpolation between the k-points): 2.6 min on 4 vCPUs (Intel Xeon)."]}}